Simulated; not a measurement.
{"formula": "MnFe6Co", "space_group": "R-3m", "property": "orbital make-up of the electronic states", "method": {"name": "r²SCAN, with Löwdin's projections of the states", "program": "our DFT code", "known_error": "In our tests on 61 crystals, our DFT code and VASP agreed within 0.05 eV on a centre and 1 point on a share nine times in ten, but another choice of orbitals often changes a share by 10 to 60% of itself, and typically moves a centre by 0.1 eV, or by 0.3 for an early metal's d and 0.7 for a metal's p."}, "notes": ["Our DFT code projects the states on free atoms' orbitals, made orthogonal by Löwdin's method, and our own script averages over energy, so counts and shares are approximate.", "A shell's centre is the mean energy of the middle 80% of its filled states, over all its element's atoms, and its marks are the means around their 10% and 90% points. Its count includes its share of the bonds, so a formally empty shell has one too.", "Energies are from the Fermi level, and states are counted down to −12 eV. A shell may have gaps between its marks, so its centre is a mean and needn't be a level. Weight in a distant band can pull a mark far out, and the centre too.", "Densities of states are of both spins, and are converged to about 5%, except beside narrow peaks and in dips. Those at the Fermi level are averaged over about 0.1 eV, so beside a steep edge they take in its tail.", "The rest of the states lies in shells that aren't named, such as most elements' outer s, or in no orbital, as between the atoms. Most metals' empty p shells aren't projected on, so their neighbours' counts and shares take in part of that weight.", "The remaining notes are on the crystal's structure and ground state.", "r²SCAN puts the magnetic metals Cr, Fe and Co too low in energy beside many of their compounds, so one that has been made can seem unstable, most of all where that element is among its competing phases.", "r²SCAN can give a metal moments that are too large, or that the real one lacks, and can choose the wrong order."], "structure": {"cell": {"a": 4.071, "c": 20.032}, "sites": [["Mn", "3a", 0, 0, 0], ["Fe", "6c", 0, 0, 0.1279], ["Fe", "6c", 0, 0, 0.2528], ["Fe", "6c", 0, 0, 0.3791], ["Co", "3b", 0, 0, 0.5]], "relaxed_in": "r²SCAN", "starting_structure": "a calculated one from the Alexandria database"}, "values": {"filled_shells": {"Mn 3d": {"electrons_per_atom": 5.8, "centre_eV": -2.14, "lower_mark_eV": -4.3, "upper_mark_eV": -0.8}, "Fe 3d": {"electrons_per_atom": 6.7, "centre_eV": -2.47, "lower_mark_eV": -4.5, "upper_mark_eV": -0.8}, "Co 3d": {"electrons_per_atom": 7.8, "centre_eV": -2.55, "lower_mark_eV": -4.5, "upper_mark_eV": -1.1}}, "states_at_the_fermi_level_per_eV_per_atom": 0.44, "mean_states_per_eV_per_atom_in_ranges_from_the_fermi_level": {"−1.5 to 0 eV": 1.35, "−0.3 to 0 eV": 0.45, "0 to 0.3 eV": 0.55, "0 to 1.5 eV": 0.59}, "shares_at_the_fermi_level_percent": {"Fe 3d": 64, "Mn 3d": 15, "Co 3d": 4, "the rest": 17}, "states_at_the_fermi_level_per_eV_per_atom_of_its_element": {"Mn 3d": 0.51, "Fe 3d": 0.37, "Co 3d": 0.14}}, "ground_state": {"method": "r²SCAN", "program": "our DFT code", "energy_above_hull_meV_per_atom": 68, "magnetic_order": "ferromagnetic"}, "notes_on_the_results": {"notes": ["Within 1.5 eV of the Fermi level the density of states, per eV and atom and averaged over about 0.1 eV, is highest (1.94) at the lower end of that range. Within 1.5 eV of the Fermi level it is lowest (0.39) at +0.70 eV."]}, "run_times": {"this_property": ["Our DFT code, r²SCAN single point with density of states (8 atoms, 10×10×10 k-mesh, 19×19×19 k-mesh for the density of states, spin-polarised): 60 s on 16 vCPUs (AMD EPYC)."]}}